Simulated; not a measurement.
{"formula": "Ga2TeSe2", "space_group": "Cc", "property": "phonon spectrum", "method": {"name": "harmonic phonons by finite displacements in r²SCAN+rVV10", "program": "The DFT code for the forces and phonopy 4.13 for the interpolation, with our own scripts for the force constants and sums", "known_error": "In our tests of r²SCAN on insulators without moments, the highest optical frequency at Γ, without any longitudinal shift, was typically 1.3% from the measured one (91 crystals) and the entropy at 298 K 1.2% (62), with nine in ten within about 6 and 4%, but one soft polar mode was 30% too low."}, "notes": ["The force constants are from frozen waves at 6 distinct wavevectors, on a superlattice that is at least 13 Å across.", "The LO–TO splitting is from Born charges and ε∞ found by perturbation theory with r²SCAN.", "The optical frequencies at Γ are without the shift of the longitudinal modes.", "The sums over the modes are given whether or not the crystal survives to each temperature, and leave out anharmonicity and thermal expansion.", "An instability between the calculated wavevectors could be missed, as could a weak one to a uniform strain.", "The Debye temperature is that of a Debye spectrum with the same mean frequency, and can lie far from the usual one, which rests on the sound waves.", "The dispersion's lines are in the reciprocal axes of the conventional cell, and run from Γ up to the wave that doubles the primitive cell. A point with * is interpolated, which is least sure for the lowest branches, and can make a real mode imaginary. At ζ = 0 the longitudinal modes have their shift for that direction.", "Wavevectors q are in the reciprocal axes of the conventional cell.", "The values leave out spin–orbit coupling.", "The remaining notes are on the crystal's structure and ground state.", "The gap in r²SCAN+rVV10 is typically 20 to 30% too narrow, by our tests."], "caution": "The crystal's structure or ground state is in some doubt; see the notes after the results.", "structure": {"cell": {"a": 11.899, "b": 7.017, "c": 7.638, "beta": 120.88}, "sites": [["Ga", "4a", 0, 0.0547, 0], ["Ga", "4a", 0.1673, 0.3934, 0.5057], ["Te", "4a", 0.0171, 0.4164, 0.1082], ["Se", "4a", 0.2065, 0.0895, 0.6528], ["Se", "4a", 0.3642, 0.4118, 0.1246]], "relaxed_in": "r²SCAN+rVV10", "starting_structure": "a calculated one from the Open Quantum Materials Database"}, "values": {"has_imaginary_modes": false, "highest_frequency_cm-1": 291, "optical_frequencies_at_gamma_cm-1": [44, 48, 59, 66, 70, 77, 88, 93, 98, 100, 116, 139, 170, 178, 179, 183, 191, 197, 201, 211, 215, 224, 226, 269, 270, 277, 281], "highest_longitudinal_frequency_at_gamma_cm-1": 290, "frequencies_at_zone_boundary_cm-1": {"q = (1/2, 1/2, 0)": [36, 45, 51, 54, 61, 62, 70, 70, 74, 77, 89, 92, 97, 108, 140, 164, 174, 178, 183, 192, 198, 205, 213, 215, 224, 237, 271, 277, 282, 291], "q = (0, 0, 1/2)": [38, 38, 40, 40, 61, 61, 82, 82, 89, 89, 92, 92, 110, 110, 142, 142, 172, 172, 187, 187, 199, 199, 220, 220, 232, 232, 270, 270, 280, 280], "q = (1/2, 1/2, 1/2)": [40, 50, 54, 57, 60, 62, 68, 78, 79, 84, 90, 92, 99, 106, 147, 152, 165, 173, 184, 186, 200, 204, 223, 224, 225, 231, 272, 276, 282, 284], "q = (1, 0, 0)": [40, 41, 52, 55, 59, 65, 75, 79, 82, 82, 83, 93, 101, 108, 150, 158, 162, 171, 181, 185, 200, 212, 214, 215, 227, 241, 268, 277, 277, 291], "q = (1, 0, 1/2)": [42, 42, 50, 50, 62, 62, 72, 72, 78, 78, 88, 88, 101, 101, 156, 156, 170, 170, 186, 186, 200, 200, 226, 226, 229, 229, 275, 275, 282, 282]}, "dispersion_cm-1": {"(ζ, 0, 0)": {"ζ = 0": [0, 0, 0, 44, 48, 59, 66, 70, 77, 89, 93, 98, 101, 116, 139, 170, 178, 179, 184, 191, 198, 201, 212, 215, 224, 239, 269, 274, 277, 290], "ζ = 1/2*": [32, 33, 44, 51, 58, 60, 68, 77, 78, 81, 88, 95, 98, 113, 142, 166, 170, 175, 183, 188, 200, 207, 214, 215, 225, 240, 269, 276, 277, 291], "ζ = 1": [40, 41, 52, 55, 59, 65, 75, 79, 82, 82, 83, 93, 101, 108, 150, 158, 162, 171, 181, 185, 200, 212, 214, 215, 227, 241, 268, 277, 277, 291]}, "(0, ζ, 0)": {"ζ = 0": [0, 0, 0, 44, 48, 59, 67, 70, 77, 88, 93, 98, 99, 118, 139, 170, 178, 182, 183, 196, 197, 206, 211, 215, 224, 226, 271, 275, 281, 290], "ζ = 1/2*": [38, 40, 51, 57, 61, 61, 66, 69, 76, 81, 86, 89, 97, 108, 144, 165, 172, 179, 183, 191, 200, 206, 213, 215, 225, 234, 273, 276, 284, 289], "ζ = 1": [40, 41, 52, 55, 59, 65, 75, 79, 82, 82, 83, 93, 101, 108, 150, 158, 162, 171, 181, 185, 200, 212, 214, 215, 227, 241, 268, 277, 277, 291]}, "(0, 0, ζ)": {"ζ = 0": [0, 0, 0, 45, 48, 61, 66, 70, 77, 89, 93, 98, 100, 116, 140, 170, 179, 179, 187, 191, 201, 203, 215, 216, 224, 238, 269, 271, 277, 286], "ζ = 1/4*": [22, 22, 44, 46, 49, 63, 65, 77, 82, 88, 96, 97, 105, 113, 137, 161, 174, 176, 187, 188, 200, 201, 218, 218, 227, 236, 270, 270, 277, 284], "ζ = 1/2": [38, 38, 40, 40, 61, 61, 82, 82, 89, 89, 92, 92, 110, 110, 142, 142, 172, 172, 187, 187, 199, 199, 220, 220, 232, 232, 270, 270, 280, 280]}}, "density_of_states": {"bin_width_cm-1": 20, "percent_of_modes": [0, 3, 12, 15, 12, 5, 1, 4, 8, 9, 8, 10, 0, 8, 5]}, "mean_frequency_cm-1": 148, "mean_frequency_by_element_cm-1": {"Ga": 170, "Te": 114, "Se": 142}, "debye_temperature_of_the_mean_frequency_K": 283, "widest_gap_cm-1": 27, "branch_groups": [{"branches": 14, "range_cm-1": [0, 118], "kinetic_energy_percent": {"Se": 42, "Ga": 32, "Te": 26}}, {"branches": 12, "range_cm-1": [136, 241], "kinetic_energy_percent": {"Ga": 43, "Se": 37, "Te": 19}}, {"branches": 4, "range_cm-1": [268, 291], "kinetic_energy_percent": {"Ga": 59, "Se": 40}}], "zero_point_energy_meV_per_atom": 27.5, "vibrational_free_energy_meV_per_atom": {"50 K": 26, "100 K": 21, "200 K": -3, "298 K": -38, "600 K": -188, "1000 K": -446}, "vibrational_entropy_J_per_K_mol_atoms": {"50 K": 6.2, "100 K": 15.4, "200 K": 29.3, "298 K": 38.5, "600 K": 55.4, "1000 K": 68.1}, "isochoric_heat_capacity_J_per_K_mol_atoms": {"50 K": 9.6, "100 K": 17.1, "200 K": 22.3, "298 K": 23.7, "600 K": 24.6, "1000 K": 24.8}, "isochoric_specific_heat_at_298_K_J_per_g_K": 0.278, "mean_on_site_force_constant_N_per_m": {"Ga": 146, "Te": 123, "Se": 124}, "rms_displacement_along_one_axis_at_298_K_Å": {"Ga": 0.113, "Te": 0.108, "Se": 0.123}, "rms_displacement_along_one_axis_at_0_K_Å": {"Ga": 0.046, "Te": 0.04, "Se": 0.047}, "rms_displacement_by_axis_at_298_K_Å": {"Ga": {"a": 0.113, "b": 0.114, "c": 0.111}, "Te": {"a": 0.113, "b": 0.107, "c": 0.102}, "Se": {"a": 0.12, "b": 0.12, "c": 0.139}}}, "ground_state": {"method": "r²SCAN+rVV10", "program": "dft", "energy_above_hull_meV_per_atom": 26, "magnetic_order": "none"}, "notes_on_the_results": {"notes": ["The zone's boundary is listed only where a wave doubles the cell. The softest mode there has 38% of its kinetic energy on Se, 34% on Ga and 28% on Te.", "The remaining notes are on the crystal's structure and ground state.", "The crystal lies 26 meV per atom above another structure of this formula, one from the Materials Project in space group I4_1md."]}, "run_times": {"this_property": ["r²SCAN+rVV10 single point (10 atoms, 128 k-points): 54 s on 4 vCPUs (Intel Xeon).", "r²SCAN+rVV10 single point, 137 runs: from 7 s (10 atoms, 128 k-points) to 81 s (20 atoms, 64 k-points) on 16 vCPUs, summing to 75 min.", "r²SCAN DFPT permittivity and Born charges with their ground state (10 atoms, 60 k-points, further k-points of its own for the field's response): 44 s on 16 vCPUs (AMD EPYC).", "phonopy, phonon spectrum and thermal properties from given force constants (10 atoms): 2 s on 4 vCPUs (Intel Xeon).", "phonopy, phonon density of states from given force constants (10 atoms): 2 s on 4 vCPUs (Intel Xeon).", "phonopy, phonon dispersion from given force constants (10 atoms): 1 s on 4 vCPUs (Intel Xeon).", "Together these used 20 vCPU-hours."]}}